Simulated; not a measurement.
{"formula": "DyPtAs", "space_group": "P6_3/mmc", "property": "electron–phonon coupling and superconductivity", "method": {"name": "Harmonic phonons and their coupling to the electrons by linear response in r²SCAN, without spin–orbit coupling, and then the isotropic Eliashberg equations, with an assumed μ* of 0.13, the conventional value (arXiv:cond-mat/9604124), which we take at the phonons' root mean square energy", "program": "our DFT code", "known_error": "In our tests on 39 superconductors it gave 0.3 to 5.5 times the measured transition temperature, and typically 1.3 times, on 20 its λ was typically 1.5 times the value inferred from experiment, and a few metals that hardly superconduct, or don't, got transitions of up to 12 K, but no crystal in those tests has 4f moments."}, "notes": ["The mesh of phonons stands for a supercell 13 Å wide. The electrons' smearing of 0.4 eV, with which the phonons were calculated, can hide a weak charge-density wave. For the sums over the Fermi surface, the phonons and their coupling were interpolated onto a much denser mesh.", "The 4f moments of Dy, which would break the pairs and could remove any transition, are left out. Spin–orbit coupling is left out, which may matter with Pt.", "A transition temperature of zero means that none was found down to 0.1 K.", "The remaining notes are on the crystal's structure and ground state.", "Dy is calculated as trivalent, with its 4f electrons held in the core, so their moment and levels are left out. Its PAW file is pslibrary's, regenerated with an added f projector that was set by agreement with VASP.", "The ground state's values with spin–orbit coupling are our DFT code's without it, plus the changes that VASP finds in r²SCAN, since our DFT code can't add it with our PAW files that hold 4f electrons in the core."], "caution": "Some of these results are doubtful; see the notes after them.", "values": {"electron_phonon_coupling_lambda": 0.33, "lambda_by_the_element_that_moves": {"Dy": 0.12, "Pt": 0.15, "As": 0.06}, "three_lowest_branches_share_of_lambda_percent": 32, "most_strongly_coupled_share_of_the_zone_that_gives_half_of_lambda_percent": 42, "superconducting_temperature_without_4f_moments_K": 0.0, "superconducting_temperature_at_other_mu_star_without_4f_moments_K": {"0.10": 0, "0.16": 0}, "superconducting_temperature_anisotropic_without_4f_moments_K": 0.0, "sommerfeld_coefficient_with_phonon_enhancement_mJ_per_K2_per_mol_of_formula_units": 2.1, "states_of_both_spins_at_fermi_level_per_eV_per_atom": 0.22, "plasma_energy_eV": 3.0, "root_mean_square_fermi_speed_1e6_m_per_s": 0.56, "coupling_weighted_logarithmic_mean_phonon_energy_meV": 9.0, "coupling_weighted_root_mean_square_phonon_energy_meV": 12, "lambda_times_mean_square_phonon_energy_meV2": 47, "phonon_energy_below_which_half_of_lambda_lies_meV": 9.7, "highest_phonon_energy_meV": 31}, "structure": {"cell": {"a": 4.265, "c": 15.238}, "sites": [["Dy", "2a", 0, 0, 0], ["Dy", "2b", 0, 0, 0.25], ["Pt", "4f", "1/3", "2/3", 0.1354], ["As", "4f", "1/3", "2/3", 0.6165]], "relaxed_in": "r²SCAN", "starting_structure": "a calculated one from the Materials Project"}, "ground_state": {"method": "r²SCAN", "program": "our DFT code", "energy_above_hull_meV_per_atom": 0, "magnetic_order_without_4f_moments": "none"}, "notes_on_the_results": {"notes": ["With an eighth of the points on the mesh for the Fermi surface, λ comes out 5% higher. The full mesh's density of states is within 3% of the converged one. The phonons' own mesh wasn't refined. The phonons were calculated directly at none of the wavevectors that would double the primitive cell, so an instability there could be missed.", "The remaining notes are on the crystal's structure and ground state.", "Learned potentials relaxed some other structures of this formula and put them higher, and DFT didn't calculate them, so one may still be lower."]}, "run_times": {"this_property": ["Our DFT code, r²SCAN single point, 2 runs (12 atoms): 12 s (54 k-points) and 41 s (576 k-points) on 4 vCPUs (Intel Xeon).", "Our DFT code, r²SCAN relaxation (12 atoms, 243 k-points, 3 steps): 7 s on 16 vCPUs (Intel Xeon).", "Our DFT code, r²SCAN DFPT electron–phonon coupling with its ground state, Boltzmann resistivity and Eliashberg equations (12 atoms, 243 k-points, 9-point q-mesh, 4,608-point fine k- and q-mesh): 51 min on 60 vCPUs (Intel Xeon).", "Together these used 51 vCPU-hours."]}}